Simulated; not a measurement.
{"property": "core-level binding energies and their shifts (XPS)", "surface": "bare AlN(10-10)", "species": "H2S (hydrogen sulfide), after a reaction on the surface. It is split into SH (bonded to the surface's Al) and H (bonded to the surface's N). Within the adsorbate 1 S–H bond opened.", "structure_from": "r²SCAN+rVV10 in our DFT code relaxed it, after a search with a learned potential. That search was for the whole adsorbate and met this product on the way, so other products may lie lower, and the barrier to it wasn't calculated. In that functional it lies at -2.91 eV from the clean slab and the free adsorbate.", "series": ["Core levels of the products of the adsorption of the hydrides of Si, P, S and Cl on bare AlN(10-10), changing the element", "Core levels of the products of the adsorption of H2S on the bare nonpolar faces of hexagonal semiconductors, changing the compound", "Core levels of the products of the adsorption of H2S on AlN(10-10), changing how the surface is ended"], "slab": "The slab was cut from the bulk crystal, with 4 bilayers and a bare, relaxed back. The lowest 2 are held. Here its cell has 48 Al, 48 N, S and 2 H in all, on 0.93 nm², which makes 1.08 of the added species per nm².", "definition": "A binding energy is the energy that takes one electron out of that atom's core shell, with the other electrons relaxed and the nuclei held, as in the main line of an X-ray photoelectron spectrum (XPS). It counts from the clean face's vacuum level, with the substrate's own lines held where they are on the clean face, as spectra are aligned in practice. A measured spectrum counts from the sample's Fermi level, and so lies several eV lower, so it's the distances between the lines here, the substrate's included, that compare with one. A shift is this line less the other, so that a positive one is a higher binding energy. Its initial-state part is the change in the depth of the shell's Kohn–Sham level without a hole, and its final-state part is the rest, which is negative where the hole is better screened. Satellites, multiplets and vibrations are left out.", "method": "Plane-wave PAW DFT in VASP 6.6.1, in r²SCAN, HSE06 and PBEsol, all on that one structure, with a cutoff of 450 eV, real-space projectors, Gaussian smearing of 0.05 eV, the Γ point, and the Coulomb kernel cut off across the vacuum. The PAW files are Al_GW, N_GW, S_GW and H. Each energy is the difference of two self-consistent total energies, with and without the hole (ΔSCF). The hole is spherical and has no spin, and the rest of the core is frozen. The runs have no spin. The electron leaves the slab. Our own classical correction turns the thin slab, with a hole in every cell, into a thick solid with one hole. It treats the hole as a charge in a layered dielectric (after Komsa and Pasquarello, Phys. Rev. Lett. 110, 095505, 2013), whose permittivity is the slab's own answer to a field in r²SCAN. With a hole the bands' fillings are held, with few or no empty bands, so VASP's warnings of too few bands and of their order are expected. The energy is minimised until a step gains under 3 meV, or for at most 16 steps (twice, if those still gain over 30), in PBEsol from the ground state's orbitals, and then in each other functional from the last one's. That aims at the state which grows out of the ground state, though where the hole pulls an empty level down, electrons can drift into it. Charges are Bader's, from critic2, and count the hole's own. They're only a rough guide to a shift, since a hole makes its atom's basin swell, and the border between two atoms of one element moves easily. So a species' gain of Bader electrons overstates what the hole draws from the slab, most of all where its atom is bonded to the surface. A bond here is a distance within about 0.4 Å of the sum of two covalent radii.", "scale": "The calculation gives only differences, so each functional is made to match one measured line of each element, which no shift depends on: S 2p3/2 at 170.2 eV in H2S gas (as given by Jolly, 1980); Al 2p3/2 at 72.7 eV from the Fermi level in aluminium (as given by Preobrajenski et al., 2021), with HSE06 made to match r²SCAN on AlCl3 gas instead; N 1s at 405.52 eV in NH3 gas (as given by Jana and Herbert, 2023). ", "known_errors": "Our lab check was on OH, water and small molecules on oxides, half of them on TiO₂. r²SCAN missed 14 measured shifts between two lines of one element in one sample by 0.30 eV on average, or 11% of their mean size (HSE06 by 0.31 eV and PBEsol by 0.29 eV), and by 1.1 at most, and had the right sign in 14 of the 14 of 0.2 eV or more. It missed 4 distances between lines of unlike elements by 0.34 eV on average, or 0.16% (HSE06 by 0.26 eV and PBEsol by 0.53 eV), and by 0.5 at most. That met our own marks. It had no case like this one, with such a species on this sort of substrate, so these values' errors may be larger. The scale of Al is set in a metallic crystal, and carries over to other materials less well. On such scales r²SCAN's binding energies of gases were off from measurements by -0.1 to +0.1 eV for Sn, -1.2 to -0.3 eV for Ti, -1.1 to -0.3 eV for Cr, +0.3 to +0.4 eV for Fe and +0.2 to +0.9 eV for Co (at most 0.3%), and no other element was tested. A distance between such a line and another element's has that error too, and shifts between like compounds should be surer. On the molecules by which we chose the PAW files, r²SCAN's shifts differed on average from those of all-electron PySCF, whose whole core relaxes, by 0.29 eV for S (6%; 6 molecules; 0.05 eV in the final-state part alone), 0.15 eV for Al (6%; 6 molecules; 0.09 eV in the final-state part alone) and 0.04 eV for N (1%; 8 molecules; 0.02 eV in the final-state part alone). In tests on a few insulators and semiconductors, a line moved by 0.03 eV on average and 0.16 at most with the holes twice as far apart, at the same coverage (21 holes, in PBEsol); by 0.03 eV on average and 0.10 at most with a thicker slab (9 holes, in PBEsol); by 0.01 eV on average and 0.08 at most with a finer k-mesh (15 holes, in PBEsol); by 0.03 eV on average and 0.13 at most with a cutoff of 600 eV and exact projectors (9 holes, in r²SCAN). Between our thin slabs of one compound, the distance of the substrate's own lines from each other varies by up to about 0.4 eV (0.7 in SrTiO₃). No shift of a surface species from a free molecule was checked against measurements, and such a one also has the error of the face's vacuum level. The lines are for this coverage, and include the field of the species in the other cells. In three PBEsol tests outside metals, a quarter of the coverage moved a line by 0.14 to 0.37 eV, or 14 to 27% of the species' change to the vacuum level. A line also depends on its structure: bonds 0.02 Å shorter moved one molecule's Hf 4f by 0.22 eV.", "substrate": {"about": "Its own lines are of a hole on one atom near the clean slab's middle, which is only 4 Å under its outermost atoms, moved by their initial-state shifts to the mean of that element's atoms there.", "binding_energy_eV": {"Al 2p3/2": {"r²SCAN": 77.53, "HSE06": 77.4, "PBEsol": 77.48}, "N 1s": {"r²SCAN": 401.11, "HSE06": 401.12, "PBEsol": 401.35}}, "electronic_permittivity_in_the_slab's_middle_in_r²SCAN": 4.4, "change_of_the_vacuum_level_from_the_clean_face's_in_r²SCAN_eV": 0.43}, "lines": [{"line": "S 2p3/2", "atom": "S1", "which_is": "S in SH, bonded to H, and to Al of the surface", "atoms_like_it_with_itself": 1, "bond_lengths_ang": {"H": [1.35], "surface Al": [2.24]}, "height_over_the_clean_face's_outermost_heavy_atom_ang": 2.3, "binding_energy_eV": {"r²SCAN": 166.68, "HSE06": 166.66, "PBEsol": 166.76}, "shifts": [{"from": "free H2S's S bonded to 2 H", "eV": {"r²SCAN": -3.52, "HSE06": -3.55, "PBEsol": -3.44}, "initial-state_part_in_r²SCAN_eV": -1.34, "final-state_part_in_r²SCAN_eV": -2.18}], "in_r²SCAN": {"bader_charge_without_and_with_the_hole_e": [-0.71, -0.36], "species'_gain_of_bader_electrons_with_the_hole": 0.2, "correction_for_the_hole's_images_already_included_eV": 3.69}}, {"line": "Al 2p3/2", "atom": "Al2", "which_is": "surface Al bonded to 3 N, and to S of the species", "atoms_like_it_with_itself": 1, "bond_lengths_ang": {"N": [1.88, 1.89, 1.92], "species S": [2.24]}, "height_over_the_clean_face's_outermost_heavy_atom_ang": 0.1, "binding_energy_eV": {"r²SCAN": 78.06, "HSE06": 77.95, "PBEsol": 77.97}, "shifts": [{"from": "the substrate's own line", "eV": {"r²SCAN": 0.52, "HSE06": 0.55, "PBEsol": 0.49}, "initial-state_part_in_r²SCAN_eV": 0.4, "final-state_part_in_r²SCAN_eV": 0.12}], "in_r²SCAN": {"bader_charge_without_and_with_the_hole_e": [2.38, 2.56], "correction_for_the_hole's_images_already_included_eV": 3.38}}, {"line": "N 1s", "atom": "N3", "which_is": "surface N bonded to H and 3 Al", "atoms_like_it_with_itself": 1, "bond_lengths_ang": {"H": [1.02], "Al": [1.89, 1.89, 1.92]}, "height_over_the_clean_face's_outermost_heavy_atom_ang": 0.0, "binding_energy_eV": {"r²SCAN": 402.31, "HSE06": 402.31, "PBEsol": 402.45}, "shifts": [{"from": "the substrate's own line", "eV": {"r²SCAN": 1.2, "HSE06": 1.18, "PBEsol": 1.1}, "initial-state_part_in_r²SCAN_eV": 0.49, "final-state_part_in_r²SCAN_eV": 0.71}], "in_r²SCAN": {"bader_charge_without_and_with_the_hole_e": [-2.02, -1.59], "correction_for_the_hole's_images_already_included_eV": 3.31}}], "agreement_of_the_functionals": {"shifts_whose_sign_they_agree_on": 3, "shifts_whose_sign_they_disagree_on": 0, "their_mean_span": "0.09 eV, or 5% of the shifts' mean size"}, "clean_face's_top_atoms'_binding_energies_in_r²SCAN_eV": ["N bonded to 3 Al, 0.0 Å deep: 400.17", "Al bonded to 3 N, 0.2 Å deep: 78.31", "Al bonded to 4 N, 0.8 Å deep: 77.14", "N bonded to 4 Al, 0.8 Å deep: 401.69"], "structure": {"about": "In Å, with z along the outward normal. The atoms with lines are numbered, and the rest of the species and the slab's nearest atoms follow.", "cell_ang": [[10.556, 0.0, 0.0], [-4.685, 8.773, 0.0], [0.0, 0.0, 22.0]], "atoms": ["S1 0.00 0.00 0.00", "Al2 -0.28 0.52 -2.16", "N3 -1.18 2.20 -2.25", "H -0.58 1.11 0.49", "H -1.32 2.47 -1.27", "N 1.33 0.76 -3.11", "Al -2.87 1.98 -3.07", "Al -0.06 3.48 -3.07", "N -1.38 -0.68 -3.11", "Al -0.51 -2.36 -3.03", "Al 2.24 -0.89 -3.03", "N 1.14 -2.15 -2.29", "N 0.97 -5.10 -3.09", "N 3.69 -3.64 -3.09", "N -2.56 1.51 -4.89", "N 0.16 2.96 -4.89", "Al 2.36 2.11 -2.42", "Al -3.08 -0.79 -2.42", "N 1.54 3.67 -2.24", "N -3.92 0.75 -2.25", "Al -1.66 -0.16 -4.91", "Al 1.05 1.29 -4.91", "Al 1.96 -3.68 -2.50", "Al -1.48 2.76 -5.78"]}, "run_times": ["the ground state of a slab in VASP, in PBEsol and then r²SCAN and then HSE06, with its answer to a field (99 atoms): 592 s on 16 vCPUs (AMD EPYC).", "a core hole of a slab in VASP, in PBEsol and then r²SCAN and then HSE06, 3 runs (99 atoms): 233 to 401 s each on 16 vCPUs (AMD EPYC, Intel Xeon)."]}